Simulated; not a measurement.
{"formula": "Li2WO3(TeO3)", "space_group": "P2_1/c", "property": "relaxed structure and ground state", "method": {"name": "HSEsol", "program": "dft", "in_general": "The crystal is relaxed with density functional theory in a plane-wave PAW code, using HSEsol, a hybrid of PBEsol with a quarter of exact exchange at short range, with spin. DFT starts from a learned potential's guess (PET-MAD or PET-OMat) where that lies near the starting structure, and from the starting structure too where the guess goes far. A few collinear magnetic orders are tried wherever a moment survives, and the relaxation keeps the starting symmetry unless such an order lowers it. All this is at 0 K, for perfectly ordered crystals, without zero-point energy, spin–orbit coupling, a Hubbard U or long-range dispersion forces. Here r²SCAN relaxes each crystal first and searches its magnetic orders. HSEsol then relaxes it again on a coarser k-mesh, and its energy is corrected to the usual mesh by the change that r²SCAN shows between the two. In HSE06, where we tested it, that leaves an error of about 2 meV per atom in an insulator, and up to 20 in a metal. Where both functionals give a crystal no moments and a gap of over 0.15 eV, and r²SCAN shows that the coarser mesh displaces its structure, that is corrected in the same way.", "caveats": ["HSEsol keeps HSE06's screening length, which HSE06's authors chose partly by its agreement with 13 solids' measured band gaps, and this crystal may have been among them."]}, "values": {"volume_Å3_per_atom": 11.84, "density_g_per_cm3": 5.91, "formation_energy_eV_per_atom": -1.922, "band_gap_eV": 4.82, "least_direct_gap_eV": 4.85, "magnetic_order": "none"}, "structure": {"cell": {"a": 5.332, "b": 12.867, "c": 8.435, "beta": 125.09}, "sites": [["Li", "4e", 0.0445, 0.0665, 0.2393], ["Li", "4e", 0.2648, 0.1462, 0.0226], ["W", "4e", 0.4758, 0.0946, 0.7572], ["Te", "4e", 0.1803, 0.7029, 0.9309], ["O", "4e", 0.1481, 0.0589, 0.7556], ["O", "4e", 0.1911, 0.6937, 0.7075], ["O", "4e", 0.2241, 0.2484, 0.693], ["O", "4e", 0.309, 0.0203, 0.161], ["O", "4e", 0.3203, 0.0954, 0.5092], ["O", "4e", 0.3286, 0.657, 0.4675]], "relaxed_in": "HSEsol", "starting_structure": "a measured one from the Crystallography Open Database", "before_relaxation": {"space_group": "P2_1/c", "cell": {"a": 5.395, "b": 12.944, "c": 8.527, "beta": 124.87}, "sites": [["Li", "4e", 0.043, 0.068, 0.2361], ["Li", "4e", 0.265, 0.146, 0.0212], ["W", "4e", 0.4721, 0.0929, 0.7549], ["Te", "4e", 0.1828, 0.7042, 0.9321], ["O", "4e", 0.1566, 0.0557, 0.7604], ["O", "4e", 0.1961, 0.6929, 0.7114], ["O", "4e", 0.2197, 0.2482, 0.6932], ["O", "4e", 0.3086, 0.0201, 0.1636], ["O", "4e", 0.3123, 0.0929, 0.5081], ["O", "4e", 0.331, 0.6574, 0.4691]]}}, "measured": ["Measured at 293 K: a = 5.395 Å, b = 12.944 Å, c = 8.527 Å and β = 124.87° (Nguyen and Halasyamani, Inorganic Chemistry, 2012; COD 4330276). The relaxed volume is 3.1% smaller. In the measured cell, the relaxed fractional coordinates put every atom within 0.06 Å of its measured place."], "notes_on_the_results": {"notes": ["Relaxed Li₂WO₃(TeO₃): space group P2_1/c, 40 atoms in the primitive cell, 11.84 Å³ per atom, 5.91 g/cm³", "Neighbours: Li1 has 5 O (4 at 1.91 to 2.09 and 1 at 2.68 Å) [1 more O at 2.98 Å]. Li2 has 5 O at 1.93 to 2.26 Å. W has 6 O (3 at 1.75 to 1.80 and 3 at 2.06 to 2.27 Å) [WO₆ octahedron, uneven bonds, angles 76 to 103°]. Te has 4 O (1 at 1.87, 2 at 1.92 and 1 at 2.41 Å) [TeO₃ trigonal pyramid]. O1 has 1 W at 1.80 Å, 2 Li at 1.93 and 2.26 Å and 1 Te at 2.41 Å. O2 has 1 Te at 1.92 Å, 1 W at 2.06 Å and 1 Li at 2.15 Å. O3 has 1 Te at 1.87 Å, 2 Li at 2.08 and 2.68 Å and 1 W at 2.27 Å. O4 has 1 W at 1.75 Å and 2 Li at 1.93 and 1.96 Å. O5 has 1 W at 1.75 Å and 1 Li at 1.91 Å. O6 has 1 Te at 1.92 Å, 1 W at 2.08 Å and 2 Li at 2.09 and 2.13 Å. The shortest Li–Li distance is 2.87 Å and Li–W 3.10 Å.", "Formation energy: −1.922 eV per atom, from bcc Li (space group Im-3m), bcc W (space group Im-3m), trigonal Te (space group P3_121) and O₂ molecules.", "Magnetism: no moments.", "r²SCAN had relaxed the crystal to 12.21 Å³ per atom.", "Band gap (HSEsol): 4.82 eV, indirect, from Γ to a point near k = (0.02, 0.06, −0.41). The least direct gap is 4.85 eV, at Γ. On this structure r²SCAN's gap is 3.98 eV, and its least direct gap is 4.02 eV. Here k is in the reciprocal axes of the conventional cell."]}, "run_times": {"this_calculation": ["The learned potential PET-MAD, first guess at the structure, which DFT may not use (40 atoms): 13 s on 4 vCPUs (Intel Xeon).", "r²SCAN single point, 3 runs (40 atoms): from 18 s (80 k-points) to 65 s (20 k-points, spin-polarised) on 16 vCPUs, summing to 1.8 min.", "r²SCAN single point (40 atoms, 6 k-points): 10 s on 4 vCPUs (Intel Xeon).", "r²SCAN relaxation (40 atoms, 20 k-points, 9 steps): 73 s on 16 vCPUs (Intel Xeon).", "HSEsol relaxation (40 atoms, 6 k-points, 8 steps): 5.6 min on 16 vCPUs (AMD EPYC).", "r²SCAN single point with band energies, 2 runs (40 atoms, 20 k-points): 8 s (bands at 21 k-points) and 18 s (bands at 80 k-points) on 16 vCPUs (AMD EPYC).", "HSEsol single point with band energies (40 atoms, 12 k-points, bands at 3 k-points): 3.7 min on 16 vCPUs (Intel Xeon).", "Together these used 3.4 vCPU-hours."]}}